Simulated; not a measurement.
{"formula": "NaVCl4", "space_group": "C2/c", "property": "refractive index and optical absorption", "method": {"name": "r²SCAN+U+rVV10 by independent particles, moved to HSE06's gap, without excitons, local fields, phonons or spin–orbit coupling", "program": "dft", "known_error": "We have no test on magnets, and in our tests on 54 other crystals with direct gaps over 1.2 eV, it missed the refractive index measured below the gap by 3% on average."}, "notes": ["In a magnet one shift for all transitions is crude, and those within an ion's own shell, which colour many such crystals, are missing.", "The onsets share the error of HSE06's gap. In our tests on 44 magnetic insulators of 3d metals, HSE06 missed the measured gap, mostly an edge of absorption, by 0.7 eV on average, and was usually too wide.", "Coordinates of k are in the reciprocal axes of the conventional cell.", "The remaining notes are on the crystal's structure and ground state.", "In our tests on five chlorides and bromides, the gap in r²SCAN with a U was up to 1.5 eV too narrow.", "r²SCAN+U+rVV10 can choose the wrong magnetic order, or give one to a crystal that really has none."], "caution": "The crystal's structure or ground state is in some doubt; see the notes after the results.", "values": {"refractive_index_at_long_wavelengths": 1.81, "electronic_permittivity": 3.28, "refractive_index_at_589_nm": 1.87, "refractive_index_at_589_nm_by_polarisation": {"at 43° from c": 1.77, "along b": 1.91, "at 13° from a": 1.92}, "birefringence_at_long_wavelengths": 0.123, "birefringence_at_589_nm": 0.16, "abbe_number": null, "onset_of_direct_absorption_at_1_per_μm_eV": 2.88, "onset_above_band_gap_eV": 0.27, "onset_of_direct_absorption_at_10_per_μm_eV": 4.07, "direct_absorption_at_589_nm_per_μm": 0, "efficiency_of_an_ideal_solar_cell_0.5_μm_thick_by_direct_absorption_percent": 4.5}, "structure": {"cell": {"a": 7.083, "b": 15.053, "c": 6.222, "beta": 120.71}, "sites": [["Na", "4e", 0, 0.1995, 0.25], ["V", "4e", 0, 0.9385, 0.25], ["Cl", "8f", 0.2182, 0.0531, 0.2075], ["Cl", "8f", 0.2359, 0.1685, 0.7491]], "relaxed_in": "r²SCAN+U+rVV10 (U = 1 eV on V)", "starting_structure": "a calculated one from the Alexandria database"}, "ground_state": {"method": "r²SCAN+U+rVV10", "program": "dft", "energy_above_hull_meV_per_atom": 32, "magnetic_order": "ferromagnetic", "kind_of_order_is_decided_in_this_method": false}, "notes_on_the_results": {"notes": ["Every transition is moved up by 1.32 eV, which makes the least direct gap 2.69 eV, as in HSE06. The band gap in HSE06 is 2.61 eV, and without phonons nothing is absorbed between the two.", "The transition across r²SCAN+U+rVV10's least direct gap, at the zone-boundary point k = (0, 1, 0), is forbidden or nearly so: its Kane energy 2|p|²/m is under 0.01 eV. No transition at that point up to 3.0 eV higher has a mean Kane energy of 1 eV.", "Some polarisation reaches 1 per μm at 2.86 eV, and at 4.07 eV all of them do, a spread of 1.21 eV. The first polarisation lies at 13° from a and the last nearly perpendicular to the ab plane, 84° apart. In between, the strongest absorption falls back to 0.00 per μm, at 3.42 eV.", "Up to 10 eV, the mean ε₂, smoothed by 0.1 eV, has 5 peaks, of which the lowest in energy and the most prominent are 0.28 at 3.1 eV, 1.5 at 4.3 eV, 1.9 at 5.5 eV and 3.4 at 7.1 eV.", "The mean index rises by 0.0521 from 656 to 486 nm, for an Abbe number of 16.7, which doesn't count, since the crystal absorbs at or near those wavelengths.", "Sunlight (AM1.5G) offers 5.0 mA/cm² above the band gap of 2.61 eV, of which a film 500 nm thick on a mirror, with no reflection at its front, absorbs 2.1 by direct transitions. With only the radiative loss of a perfect absorber with that gap, a film's efficiency would be 4.5%.", "The remaining notes are on the crystal's structure and ground state.", "The magnetic order is undecided, since the lowest states are too close to rank with confidence.", "The gap depends on the order: in r²SCAN+U+rVV10 and on the same k-points, another state, with opposed spins and no net moment, has a gap that is 0.14 eV wider."]}, "run_times": {"this_property": ["HSE06 single point with band energies (12 atoms, 24 k-points, bands at 5 k-points, spin-polarised): 43 s on 16 vCPUs (AMD EPYC).", "r²SCAN+U+rVV10 single point with independent-particle optics (12 atoms, 192 k-points, 115 bands, k·p interpolation between the k-points, spin-polarised): 58 s on 16 vCPUs (AMD EPYC).", "r²SCAN+U+rVV10 single point with independent-particle optics (12 atoms, 192 k-points, 1 k-point for the optics, 29 empty bands, spin-polarised): 54 s on 16 vCPUs (AMD EPYC).", "Together these used 41 vCPU-minutes."]}}